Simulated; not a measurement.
{"formula": "Sr2LuNbO6", "space_group": "P2_1/c", "property": "effective masses", "method": {"name": "r²SCAN without spin–orbit coupling or phonons, as the bare bands' conductivity masses, averaged over each edge's carriers at 300 K", "program": "The DFT code and BoltzTraP2 26.3.1", "known_error": "In our tests against HSE06 with spin–orbit coupling, r²SCAN's mean masses were 8% off for the electrons of 12 semiconductors and 13% off for the holes of nine, which were mostly too light."}, "notes": ["A carrier's mass is the harmonic mean over directions.", "The distance to the next band is the least at one k-point, among the states within 0.1 eV of the edge.", "r²SCAN puts lutetium's filled 4f level too high, so it may form the valence top here or mix into it, where a real crystal's doesn't.", "The remaining notes are on the crystal's structure and ground state.", "In a wide-gap oxide of Ti, V, Nb, Ta, Mo or W, the gap in r²SCAN is typically 0 to 15% below the measured edge of absorption, by our tests."], "caution": "The crystal's structure or ground state is in some doubt; see the notes after the results.", "structure": {"cell": {"a": 5.774, "b": 5.826, "c": 10.004, "beta": 125.1}, "sites": [["Sr", "4e", 0.2569, 0.0327, 0.7498], ["Lu", "2a", 0, 0, 0], ["Nb", "2d", 0.5, 0, 0.5], ["O", "4e", 0.1878, 0.0193, 0.2625], ["O", "4e", 0.2648, 0.7023, 0.0383], ["O", "4e", 0.3402, 0.2255, 0.0407]], "relaxed_in": "r²SCAN", "starting_structure": "a calculated one from the Materials Project"}, "values": {"electron_mass_mₑ": 1.1, "electron_masses_by_direction_mₑ": {"along b": 0.98, "at 9° from a": 1.1, "at 9° from the normal to the ab plane": 1.1}, "electron_density_of_states_mass_mₑ": 1.1, "effective_density_of_conduction_states_at_300_K_per_cm3": 2.7e+19, "conduction_bottom_at": "Γ", "distance_to_the_next_conduction_band_eV": 0.04, "hole_mass_mₑ": 2.6, "hole_masses_by_direction_mₑ": {"along b": 2.4, "at 12° from c": 2.4, "at 12° from the normal to the bc plane": 3.4}, "hole_density_of_states_mass_mₑ": 3.9, "effective_density_of_valence_states_at_300_K_per_cm3": 2e+20, "valence_top_at": "Γ", "distance_to_the_next_valence_band_eV": 0.0}, "ground_state": {"method": "r²SCAN", "program": "dft", "energy_above_hull_meV_per_atom": 0, "magnetic_order": "none"}, "notes_on_the_results": {"notes": ["The remaining notes are on the crystal's structure and ground state.", "Learned potentials relaxed some other structures of this formula and put them higher, and DFT didn't calculate them, so one may still be lower."]}, "run_times": {"this_property": ["r²SCAN single point with band energies, 6 runs (20 atoms, 36 k-points): from 15 s (bands at 63 k-points) to 32 s (bands at 267 k-points) on 16 vCPUs (AMD EPYC), summing to 2.2 min.", "BoltzTraP2, band interpolation and Boltzmann transport (20 atoms, 13 bands, 624 irreducible k-points): 52 s on 4 vCPUs (AMD EPYC).", "Together these used 38 vCPU-minutes."]}}